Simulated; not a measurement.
{"formula": "Ge", "space_group": "P6_3/mmc", "property": "point defect", "of": {"defect": "interstitial Cu"}, "method": {"name": "HSE06 supercell at one k-point, with the atoms held where r²SCAN left them after a search in PBEsol, and corrected for its size", "program": "VASP 6.6.1, with our DFT code for the band gap and the permittivities, and pydefect 0.10.1 for the correction", "known_error": "This sort of defect wasn't checked systematically, but donors' levels deeper than 0.1 eV were 0.3 eV from measured ones on average, and anion vacancies' 0.5 eV; those tests had no host whose gap r²SCAN closes."}, "notes": ["Where Cu has a partly filled d or f shell, its levels are less sure, since its structures and spins are r²SCAN's, and a hybrid too can misplace such a shell.", "A shallow level's depth isn't the hybrid's own, since the model takes its mass and permittivity from the study in r²SCAN."], "caution": "Some of these results are doubtful; see the notes after them.", "structure": {"cell": {"a": 3.996, "c": 6.603}, "sites": [["Ge", "4f", "1/3", "2/3", 0.063]], "relaxed_in": "r²SCAN", "starting_structure": "a calculated one from the Materials Project"}, "values": {"host_band_gap_eV": 0.39, "stable_charges": [1, 0], "transition_levels": [{"charges": "+1/0", "above_valence_band_eV": 0.39, "below_conduction_band_eV": 0.0, "kind": "shallow donor"}]}, "measured": ["Measured on Ge (Fd-3m): defect level above the valence band 0.23 eV (for Cu, interstitial Cu, deep donor, level H3, p-type, DLTS).", "Measured on Ge (Fd-3m): defect level above the valence band 0.23 eV (single crystal, for Cu, interstitial, deep donor, DLTS)."], "ground_state": {"method": "r²SCAN", "program": "our DFT code", "energy_above_hull_meV_per_atom": 16, "magnetic_order": "none"}, "notes_on_the_results": {"notes": ["Charges from +3 to −1 were calculated, in a supercell of 48 atoms whose images lie 10.4 Å apart. There, at one mean-value k-point, away from Γ, VASP relaxed twelve defect structures with PBEsol, and then, with r²SCAN, the best at each charge that the defect held. A relaxation stops, often at its first step in the second functional, once it is predicted to gain under 4 meV more in the first or 8 meV in the second, and that gain is counted. One that runs out of steps may have up to 50 meV left. The size correction (after Kumagai and Oba) uses a static permittivity of 13.9 to 15.6 by axis, from our DFT code's perturbation theory with r²SCAN. That functional gives this crystal a direct gap of only 0.10 eV, so the permittivity is a rough one, from a coarse k-mesh that avoids the points of high symmetry.", "VASP then ran HSE06 on three of the defect's structures and on the perfect cell, with the atoms held. Those are the states that were stable in r²SCAN or might become so, and the hybrid hasn't tested any other charge. The valence-band top is the perfect cell's highest level, moved by r²SCAN's step from its k-point to the true top, and the gap of 0.4 eV is HSE06's by our DFT code.", "As the Fermi level rises through the gap, the defect's charge goes from +1 to 0. (+1/0) is shallow: no deeper state of its electron was found, and a hydrogen-like model with a calculated band mass of 0.12 free-electron masses binds it by under 0.01 eV. No negative state was found to be stable in the gap (though the crossing (+1/−1) lies only 0.19 eV inside the conduction band).", "Counting from the valence-band top, the study from r²SCAN's energies, in the same gap, has (+1/0) shallow, under 0.01 eV from the conduction-band bottom by a hydrogen-like model.", "At a charge of +1, it has 6 Ge at 2.44 Å.", "With so narrow a gap in r²SCAN the bands are far from parabolic, so the band mass is rough, and so is a shallow level's depth. Only the nearest neighbours are listed, so longer bonds may be left out.", "The remaining notes are on the crystal's structure and ground state.", "Another structure of this formula, a measured one (COD 9011999) in space group Fd-3m, lies 15 meV per atom below the crystal.", "In r²SCAN, a gap as narrow as this crystal's is often half the real one, or less."]}, "run_times": {"this_property": ["Our DFT code, r²SCAN single point, 2 runs (4 atoms): 5 s (144 k-points) and 12 s (2,890 k-points) on 4 vCPUs (AMD EPYC).", "Our DFT code, HSE06 single point with band energies, 3 runs (4 atoms, 196 k-points): from 17 s (bands at 1 k-point) to 19 s (bands at 3 k-points) on 16 vCPUs (AMD EPYC), summing to 55 s.", "Our DFT code, r²SCAN single point with band energies (4 atoms, 320 k-points, bands at 4 k-points): 4 s on 4 vCPUs (AMD EPYC).", "Our DFT code, r²SCAN DFPT permittivity and Born charges with their ground state (4 atoms, 144 k-points): 2.2 min on 4 vCPUs (AMD EPYC).", "Our DFT code, r²SCAN DFPT Γ-point phonons with their ground state (4 atoms, 144 k-points): 3.0 min on 4 vCPUs (AMD EPYC).", "pydefect, finite-size charge corrections, 14 runs: 2 to 3 s each on 4 vCPUs (AMD EPYC), summing to 30 s.", "Its runs, timed or not, include those on the perfect crystal, and the semilocal search for the defect's structures."]}}